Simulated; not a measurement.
{"property": "core-level binding energies and their shifts (XPS)", "surface": "bare amorphous Al₂O₃", "species": "MeOH (methanol), adsorbed whole. Its O is bonded to 1 Al of the surface. Within the slab 1 Al–O bond formed.", "structure_from": "r²SCAN+rVV10 in our DFT code relaxed it, after a search with a learned potential. It's the lowest structure found in which the adsorbate stays whole, but the search also met a lower product of a reaction. In that functional it lies at -1.51 eV from the clean slab and the free adsorbate.", "series": ["Core levels after adsorption of water and the alcohols, ROH, on bare amorphous Al₂O₃, changing the group R", "Core levels after adsorption of MeOH on bare Al₂O₃, changing its form and face", "Core levels after adsorption of MeOH on amorphous Al₂O₃, changing how the surface is ended"], "slab": "The slab was cut from a glass that the learned potential PET-MAD-S 1.6 quenched from the melt, and that r²SCAN+rVV10 relaxed to zero stress. Its lower part is held, and carries three split water molecules. That potential placed the water, and annealed the slab, and r²SCAN+rVV10 then chose among several forms. Here its cell has 36 Al, 58 O, 10 H and C in all, on 1.11 nm², which makes 0.90 of the added species per nm². This is one patch of 1.1 nm² of one glass, whose sites differ from each other and from other patches'.", "definition": "A binding energy is the energy that takes one electron out of that atom's core shell, with the other electrons relaxed and the nuclei held, as in the main line of an X-ray photoelectron spectrum (XPS). It counts from the clean face's vacuum level, with the substrate's own lines held where they are on the clean face, as spectra are aligned in practice. A measured spectrum counts from the sample's Fermi level, and so lies several eV lower, so it's the distances between the lines here, the substrate's included, that compare with one. A shift is this line less the other, so that a positive one is a higher binding energy. Its initial-state part is the change in the depth of the shell's Kohn–Sham level without a hole, and its final-state part is the rest, which is negative where the hole is better screened. Satellites, multiplets and vibrations are left out.", "method": "Plane-wave PAW DFT in VASP 6.6.1, in r²SCAN, HSE06 and PBEsol, all on that one structure, with a cutoff of 450 eV, real-space projectors, Gaussian smearing of 0.05 eV, the Γ point, and the Coulomb kernel cut off across the vacuum. The PAW files are Al_GW, O, H and C. Each energy is the difference of two self-consistent total energies, with and without the hole (ΔSCF). The hole is spherical and has no spin, and the rest of the core is frozen. The runs have no spin. The electron leaves the slab. Our own classical correction turns the thin slab, with a hole in every cell, into a thick solid with one hole. It treats the hole as a charge in a layered dielectric (after Komsa and Pasquarello, Phys. Rev. Lett. 110, 095505, 2013), whose permittivity is the slab's own answer to a field in r²SCAN. With a hole the bands' fillings are held, with few or no empty bands, so VASP's warnings of too few bands and of their order are expected. The energy is minimised until a step gains under 3 meV, or for at most 16 steps (twice, if those still gain over 30), in PBEsol from the ground state's orbitals, and then in each other functional from the last one's. That aims at the state which grows out of the ground state, though where the hole pulls an empty level down, electrons can drift into it. Charges are Bader's, from critic2, and count the hole's own. They're only a rough guide to a shift, since a hole makes its atom's basin swell, and the border between two atoms of one element moves easily. So a species' gain of Bader electrons overstates what the hole draws from the slab, most of all where its atom is bonded to the surface. A bond here is a distance within about 0.4 Å of the sum of two covalent radii.", "scale": "The calculation gives only differences, so each functional is made to match one measured line of each element, which no shift depends on: O 1s at 539.9 eV in H2O gas (as given by Ozaki et al., 2016); C 1s at 290.84 eV in CH4 gas (as given by Wang and Chong, 2025); Al 2p3/2 at 72.7 eV from the Fermi level in aluminium (as given by Preobrajenski et al., 2021), with HSE06 made to match r²SCAN on AlCl3 gas instead. ", "known_errors": "Our lab check was on OH, water and small molecules on oxides, half of them on TiO₂. r²SCAN missed 14 measured shifts between two lines of one element in one sample by 0.30 eV on average, or 11% of their mean size (HSE06 by 0.31 eV and PBEsol by 0.29 eV), and by 1.1 at most, and had the right sign in 14 of the 14 of 0.2 eV or more. It missed 4 distances between lines of unlike elements by 0.34 eV on average, or 0.16% (HSE06 by 0.26 eV and PBEsol by 0.53 eV), and by 0.5 at most. That met our own marks. The scale of Al is set in a metallic crystal, and carries over to other materials less well. On such scales r²SCAN's binding energies of gases were off from measurements by -0.1 to +0.1 eV for Sn, -1.2 to -0.3 eV for Ti, -1.1 to -0.3 eV for Cr, +0.3 to +0.4 eV for Fe and +0.2 to +0.9 eV for Co (at most 0.3%), and no other element was tested. A distance between such a line and another element's has that error too, and shifts between like compounds should be surer. On the molecules by which we chose the PAW files, r²SCAN's shifts differed on average from those of all-electron PySCF, whose whole core relaxes, by 0.03 eV for O (2%; 8 molecules; 0.05 eV in the final-state part alone), 0.05 eV for C (1%; 10 molecules; 0.03 eV in the final-state part alone) and 0.15 eV for Al (6%; 6 molecules; 0.09 eV in the final-state part alone). In tests on a few insulators and semiconductors, a line moved by 0.03 eV on average and 0.16 at most with the holes twice as far apart, at the same coverage (21 holes, in PBEsol); by 0.03 eV on average and 0.10 at most with a thicker slab (9 holes, in PBEsol); by 0.01 eV on average and 0.08 at most with a finer k-mesh (15 holes, in PBEsol); by 0.03 eV on average and 0.13 at most with a cutoff of 600 eV and exact projectors (9 holes, in r²SCAN). Between our thin slabs of one compound, the distance of the substrate's own lines from each other varies by up to about 0.4 eV (0.7 in SrTiO₃). No shift of a surface species from a free molecule was checked against measurements, and such a one also has the error of the face's vacuum level. The lines are for this coverage, and include the field of the species in the other cells. In three PBEsol tests outside metals, a quarter of the coverage moved a line by 0.14 to 0.37 eV, or 14 to 27% of the species' change to the vacuum level. A line also depends on its structure: bonds 0.02 Å shorter moved one molecule's Hf 4f by 0.22 eV.", "substrate": {"about": "Its own lines are of a hole on one atom near the clean slab's middle, which is only 4 Å under its outermost atoms, moved by their initial-state shifts to the mean of that element's atoms there.", "binding_energy_eV": {"Al 2p3/2": {"r²SCAN": 80.01, "HSE06": 79.96, "PBEsol": 79.77}, "O 1s": {"r²SCAN": 536.87, "HSE06": 536.83, "PBEsol": 536.89}}, "standard_deviation_of_those_atoms'_levels_in_r²SCAN_eV": {"Al": 0.31, "O": 0.49}, "electronic_permittivity_in_the_slab's_middle_in_r²SCAN": 2.8, "change_of_the_vacuum_level_from_the_clean_face's_in_r²SCAN_eV": -0.99}, "lines": [{"line": "O 1s", "atom": "O1", "which_is": "O in MeOH, bonded to H and C, and to Al of the surface", "atoms_like_it_with_itself": 1, "bond_lengths_ang": {"H": [0.97], "C": [1.45], "surface Al": [1.93]}, "height_over_the_clean_face's_outermost_heavy_atom_ang": 0.3, "binding_energy_eV": {"r²SCAN": 541.04, "HSE06": 541.04, "PBEsol": 540.97}, "shifts": [{"from": "the substrate's own line", "eV": {"r²SCAN": 4.17, "HSE06": 4.22, "PBEsol": 4.08}, "initial-state_part_in_r²SCAN_eV": 3.28, "final-state_part_in_r²SCAN_eV": 0.89}, {"from": "free MeOH's O bonded to H and C", "eV": {"r²SCAN": 1.94, "HSE06": 1.94, "PBEsol": 1.79}, "initial-state_part_in_r²SCAN_eV": 3.45, "final-state_part_in_r²SCAN_eV": -1.51}], "in_r²SCAN": {"bader_charge_without_and_with_the_hole_e": [-1.31, -0.8], "species'_gain_of_bader_electrons_with_the_hole": 0.14, "correction_for_the_hole's_images_already_included_eV": 2.82}}, {"line": "C 1s", "atom": "C2", "which_is": "C in MeOH, bonded to 3 H and O", "atoms_like_it_with_itself": 1, "bond_lengths_ang": {"H": [1.09, 1.09, 1.09], "O": [1.45]}, "height_over_the_clean_face's_outermost_heavy_atom_ang": 1.1, "binding_energy_eV": {"r²SCAN": 293.6, "HSE06": 293.68, "PBEsol": 293.42}, "shifts": [{"from": "free MeOH's C bonded to 3 H and O", "eV": {"r²SCAN": 1.1, "HSE06": 1.16, "PBEsol": 0.94}, "initial-state_part_in_r²SCAN_eV": 2.22, "final-state_part_in_r²SCAN_eV": -1.12}], "in_r²SCAN": {"bader_charge_without_and_with_the_hole_e": [0.43, -0.63], "species'_gain_of_bader_electrons_with_the_hole": 0.14, "correction_for_the_hole's_images_already_included_eV": 2.95}}, {"line": "Al 2p3/2", "atom": "Al3", "which_is": "surface Al bonded to 4 O, and to O of the species", "atoms_like_it_with_itself": 1, "bond_lengths_ang": {"O": [1.73, 1.78, 1.84, 1.9], "species O": [1.93]}, "height_over_the_clean_face's_outermost_heavy_atom_ang": -1.1, "binding_energy_eV": {"r²SCAN": 80.43, "HSE06": 80.39, "PBEsol": 80.18}, "shifts": [{"from": "the substrate's own line", "eV": {"r²SCAN": 0.42, "HSE06": 0.42, "PBEsol": 0.41}, "initial-state_part_in_r²SCAN_eV": 0.21, "final-state_part_in_r²SCAN_eV": 0.21}], "in_r²SCAN": {"bader_charge_without_and_with_the_hole_e": [2.49, 2.96], "correction_for_the_hole's_images_already_included_eV": 2.6}}, {"line": "O 1s", "atom": "O4", "which_is": "surface O bonded to 3 Al", "atoms_like_it_with_itself": 1, "bond_lengths_ang": {"Al": [1.71, 1.78, 2.06]}, "height_over_the_clean_face's_outermost_heavy_atom_ang": -1.3, "binding_energy_eV": {"r²SCAN": 537.42, "HSE06": 537.39, "PBEsol": 537.44}, "shifts": [{"from": "the substrate's own line", "eV": {"r²SCAN": 0.55, "HSE06": 0.56, "PBEsol": 0.56}, "initial-state_part_in_r²SCAN_eV": 0.45, "final-state_part_in_r²SCAN_eV": 0.1}], "in_r²SCAN": {"bader_charge_without_and_with_the_hole_e": [-1.65, -0.92], "correction_for_the_hole's_images_already_included_eV": 2.57}}, {"line": "Al 2p3/2", "atom": "Al5", "which_is": "surface Al bonded to 5 O", "atoms_like_it_with_itself": 1, "bond_lengths_ang": {"O": [1.78, 1.81, 1.81, 1.87, 2.06]}, "height_over_the_clean_face's_outermost_heavy_atom_ang": -2.4, "binding_energy_eV": {"r²SCAN": 80.3, "HSE06": 80.25, "PBEsol": 80.06}, "shifts": [{"from": "the substrate's own line", "eV": {"r²SCAN": 0.28, "HSE06": 0.29, "PBEsol": 0.28}, "initial-state_part_in_r²SCAN_eV": 0.14, "final-state_part_in_r²SCAN_eV": 0.14}], "in_r²SCAN": {"bader_charge_without_and_with_the_hole_e": [2.5, 2.96], "correction_for_the_hole's_images_already_included_eV": 2.5}}], "agreement_of_the_functionals": {"shifts_whose_sign_they_agree_on": 6, "shifts_whose_sign_they_disagree_on": 0, "their_mean_span": "0.09 eV, or 6% of the shifts' mean size"}, "clean_face's_top_atoms'_binding_energies_in_r²SCAN_eV": ["O bonded to 3 Al, 0.7 Å deep: 536.45", "O bonded to 3 Al, 1.3 Å deep: 537.56", "Al bonded to 4 O, 1.8 Å deep: 80.06", "O bonded to 2 Al, 1.2 Å deep: 535.84", "O bonded to 2 Al, 0.9 Å deep: 536.95", "Al bonded to 5 O, 0.9 Å deep: 79.80", "Al bonded to 5 O, 2.2 Å deep: 80.39", "Al bonded to 3 O, 0.5 Å deep: 79.98"], "structure": {"about": "In Å, with z along the outward normal. The atoms with lines are numbered, and the rest of the species and the slab's nearest atoms follow.", "cell_ang": [[10.363, 0.0, 0.0], [-0.074, 10.699, 0.0], [0.0, 0.0, 23.0]], "atoms": ["O1 0.00 0.00 0.00", "C2 -0.46 -1.09 0.83", "Al3 1.28 0.28 -1.42", "O4 1.69 -1.45 -1.56", "Al5 3.36 -1.05 -2.70", "H 0.12 -1.96 0.55", "H -0.26 -0.84 1.88", "H -1.52 -1.26 0.67", "H -0.47 0.83 0.18", "Al 0.55 -2.42 -2.39", "O 1.28 1.97 -1.02", "O 2.92 0.59 -2.18", "O 2.35 -0.98 -4.21", "O 3.79 -2.80 -2.84", "O 5.19 -0.89 -3.05", "O 0.12 0.39 -2.91", "O -1.35 2.30 -1.43", "Al 2.44 2.29 -2.51", "O -2.47 -0.54 -1.82", "O -0.97 -3.09 -1.79", "Al 5.49 -2.65 -3.69", "O 1.20 -4.05 -2.66", "Al -1.54 0.90 -2.51", "Al 3.16 -1.75 -5.65", "Al -2.55 -2.30 -2.03", "O -0.15 -1.98 -3.99", "Al 0.32 3.45 -1.27", "Al 0.68 -0.49 -4.39", "Al 2.75 -4.04 -3.50", "Al 6.37 0.27 -2.53", "O 4.94 -2.40 -5.43", "O 2.61 -3.43 -5.13", "O -3.77 -3.21 -1.28"]}, "run_times": ["the ground state of a slab in VASP, in PBEsol and then r²SCAN and then HSE06, with its answer to a field (105 atoms): 957 s on 16 vCPUs (AMD EPYC).", "a core hole of a slab in VASP, in PBEsol and then r²SCAN and then HSE06, 5 runs (105 atoms): 289 to 550 s each on 16 vCPUs (AMD EPYC, Intel Xeon)."]}